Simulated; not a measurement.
{"formula": "Pt14CuIn", "space_group": "Amm2", "property": "electric field gradients and quadrupole couplings", "method": {"name": "r²SCAN", "program": "dft", "known_error": "These runs use's own PAW data, which differ from the ground state's."}, "notes": ["The gradients are for atoms at rest. Vzz is the tensor's principal value of largest size. A coupling is the size of eQVzz/h, for the isotope's tabulated quadrupole moment Q (Stone, IAEA, INDC(NDS)-0833, 2021). A site's number counts its element's sites in the structure's order.", "Spin–orbit coupling is left out, which can move the gradients at and beside Pt and In. In our tests it moved some heavy elements' by next to nothing, and Bi's in Bi₂Se₃ by over half."], "caution": "Some of these results are doubtful; see the notes after them.", "structure": {"cell": {"a": 9.266, "b": 5.526, "c": 9.589}, "sites": [["Pt", "2a", 0, 0, 0.0008], ["Pt", "2a", 0, 0, 0.5], ["Pt", "4c", 0.2506, 0, 0.6627], ["Pt", "4c", 0.2557, 0, 0.1647], ["Pt", "4d", 0, 0.2495, 0.2505], ["Pt", "4e", 0.5, 0.25, 0.0765], ["Pt", "8f", 0.2541, 0.2477, 0.4132], ["Cu", "2b", 0.5, 0, 0.3275], ["In", "2b", 0.5, 0, 0.8269]], "relaxed_in": "r²SCAN", "starting_structure": "a calculated one from the Alexandria database"}, "values": {"sites": {"Pt1": {"Vzz_1e21_V_per_m2": -4.7, "asymmetry": 0.51, "Vzz_axis": "along a"}, "Pt2": {"Vzz_1e21_V_per_m2": -6.63, "asymmetry": 0.2, "Vzz_axis": "along a"}, "Pt3": {"Vzz_1e21_V_per_m2": -3.11, "asymmetry": 0.43, "Vzz_axis": "at 84° to its shortest bond (to Pt)"}, "Pt4": {"Vzz_1e21_V_per_m2": -3.06, "asymmetry": 0.25, "Vzz_axis": "along a"}, "Pt5": {"Vzz_1e21_V_per_m2": 2.54, "asymmetry": 0.98}, "Pt6": {"Vzz_1e21_V_per_m2": 3.8, "asymmetry": 0.82, "Vzz_axis": "towards a neighbouring In"}, "Pt7": {"Vzz_1e21_V_per_m2": -2.48, "asymmetry": 0.21, "Vzz_axis": "at 85° to its shortest bond (to Pt)"}, "Cu": {"Vzz_1e21_V_per_m2": 3.21, "asymmetry": 0.36, "isotope": "63Cu", "quadrupole_coupling_size_MHz": 17.1, "highest_NQR_line_MHz": 8.71}, "In": {"Vzz_1e21_V_per_m2": 4.61, "asymmetry": 0.08, "isotope": "115In", "quadrupole_coupling_size_MHz": 86.0, "highest_NQR_line_MHz": 14.3}}}, "ground_state": {"method": "r²SCAN", "program": "dft", "energy_above_hull_meV_per_atom": 53, "magnetic_order": "none"}, "notes_on_the_results": {"notes": ["At Pt4, a coarser mesh of k-points changes the gradient by 7%.", "At Pt7, a coarser mesh of k-points changes the gradient by 7%.", "By Löwdin's projections in the DFT code, Pt1's d orbitals hold 8.97 electrons, and dxy + dx²−y² − (dxz + dyz)/2 − dz² is −0.14, with z along the axis of Vzz; Pt2's d orbitals hold 8.99 electrons, and dxy + dx²−y² − (dxz + dyz)/2 − dz² is −0.15, with z along the axis of Vzz; Pt6's d orbitals hold 9.03 electrons, and dxy + dx²−y² − (dxz + dyz)/2 − dz² is −0.08, with z along the axis of Vzz. These counts move charge from anions to cations, so they compare only between sites with like neighbours, and to about 0.03 electron. A positive imbalance makes Vzz more positive, but uneven p orbitals, which aren't counted, often outweigh it.", "The gradient at Pt1, Pt2, Pt3, Pt4, Pt5, Pt6 and Pt7 is what is left of large parts that cancel.", "At Cu and In, a coarser mesh of k-points may change the gradient by up to a quarter, or by 0.04 × 10²¹ V/m² where it is small.", "We haven't compared a gradient at Pt1, Pt2, Pt3, Pt4, Pt5, Pt6 and Pt7 with measurement, so the known error doesn't cover it.", "Where the asymmetry is near 1, Vzz's sign and axis say little."]}, "run_times": {"this_property": ["r²SCAN single point with electric field gradients (16 atoms, 768 k-points): 3.0 min on 4 vCPUs (Intel Xeon).", "r²SCAN single point with electric field gradients on a coarser k-mesh as a check (16 atoms, 384 k-points): 3.1 min on 4 vCPUs (Intel Xeon).", "r²SCAN single point (16 atoms, 1,008 k-points): 61 s on 16 vCPUs (AMD EPYC).", "Together these used 41 vCPU-minutes."]}}